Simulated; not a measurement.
{"formula": "Ta2Ni", "space_group": "I4/mcm", "property": "shifts of the vibrations at Γ with pressure", "method": {"name": "harmonic modes at Γ, from force constants by perturbation theory in r²SCAN, in cells with 2% less and more volume, with the shape and atoms relaxed", "program": "The DFT code, with our own scripts for the modes and their slopes", "known_error": "In our only test on a metal, Sb, the slope was nearly twice the measured one, while in 14 insulators without moments, half of 62 measured slopes, all under 10 cm⁻¹ per GPa, were met within 0.4."}, "notes": ["A Grüneisen parameter is −d ln ν/d ln V, and a slope is that times the frequency over the bulk modulus, both at zero pressure and 0 K.", "In our tests, two codes' Grüneisen parameters differed by up to 0.15 for lines above 170 cm⁻¹, and mostly by up to 0.4 for those from 90 to 150, and none under 90 was compared. For a line near 90 cm⁻¹ that pressure softens fast, they were −5.9 and −4.4.", "The k-points can move a metal's low modes far: in our tests a denser mesh raised one by half in one metal, and made a large imaginary one real in another.", "The values leave out spin–orbit coupling."], "caution": "Some of these results are doubtful; see the notes after them.", "values": {"highest_mode_slope_cm-1_per_GPa": 2.5, "highest_mode_gruneisen_parameter": 1.65, "least_gruneisen_parameter_of_modes_from_50_cm-1": 1.0, "modes": [{"frequency_cm-1": 82, "symmetry": "A2g", "allowed_in": "neither Raman nor infrared", "gruneisen_parameter": 1.4, "slope_cm-1_per_GPa": 0.5, "kinetic_energy_and_motion": "Ta 97%"}, {"frequency_cm-1": 102, "symmetry": "B1u", "allowed_in": "neither Raman nor infrared", "gruneisen_parameter": 2.9, "slope_cm-1_per_GPa": 1.3, "kinetic_energy_and_motion": "Ta 100%"}, {"frequency_cm-1": 103, "symmetry": "Eu", "allowed_in": "infrared", "gruneisen_parameter": 1.9, "slope_cm-1_per_GPa": 0.9, "kinetic_energy_and_motion": "Ta 96%"}, {"frequency_cm-1": 117, "symmetry": "B1g", "allowed_in": "Raman", "gruneisen_parameter": 2.2, "slope_cm-1_per_GPa": 1.1, "kinetic_energy_and_motion": "Ta 100%"}, {"frequency_cm-1": 138, "symmetry": "Eg", "allowed_in": "Raman", "gruneisen_parameter": 1.0, "slope_cm-1_per_GPa": 0.6, "kinetic_energy_and_motion": "Ta 88%"}, {"frequency_cm-1": 163, "symmetry": "B2g", "allowed_in": "Raman", "gruneisen_parameter": 1.6, "slope_cm-1_per_GPa": 1.1, "kinetic_energy_and_motion": "Ta 100%"}, {"frequency_cm-1": 187, "symmetry": "A1g", "allowed_in": "Raman", "gruneisen_parameter": 1.62, "slope_cm-1_per_GPa": 1.3, "kinetic_energy_and_motion": "Ta 100%"}, {"frequency_cm-1": 187, "symmetry": "A2u", "allowed_in": "infrared", "gruneisen_parameter": 1.28, "slope_cm-1_per_GPa": 1.0, "kinetic_energy_and_motion": "Ni 86%"}, {"frequency_cm-1": 229, "symmetry": "Eg", "allowed_in": "Raman", "gruneisen_parameter": 1.87, "slope_cm-1_per_GPa": 1.9, "kinetic_energy_and_motion": "Ni 88%"}, {"frequency_cm-1": 256, "symmetry": "Eu", "allowed_in": "infrared", "gruneisen_parameter": 1.88, "slope_cm-1_per_GPa": 2.1, "kinetic_energy_and_motion": "Ni 82%, Ta 18%"}, {"frequency_cm-1": 346, "symmetry": "A2g", "allowed_in": "neither Raman nor infrared", "gruneisen_parameter": 1.65, "slope_cm-1_per_GPa": 2.5, "kinetic_energy_and_motion": "Ni 97%"}], "bulk_modulus_GPa": 231, "percent_change_of_axes_for_1_percent_of_volume": {"a": 0.33, "c": 0.33}}, "structure": {"cell": {"a": 6.19, "c": 4.84}, "sites": [["Ta", "8h", 0.1591, 0.6591, 0], ["Ni", "4a", 0, 0, 0.25]], "relaxed_in": "r²SCAN", "starting_structure": "a measured one from the Crystallography Open Database"}, "ground_state": {"method": "r²SCAN", "program": "dft", "energy_above_hull_meV_per_atom": 0, "magnetic_order": "none"}, "notes_on_the_results": {"notes": ["If it's really a metal, free electrons largely hide the infrared lines.", "A separate calculation of its harmonic spectrum, by frozen waves, found no imaginary mode at its own wavevectors."]}, "run_times": {"this_property": ["r²SCAN relaxation in a fixed cell, 5 runs (6 atoms, 10×10×10 k-mesh): from 5 s (1 step) to 15 s (3 steps) on 16 vCPUs, summing to 47 s.", "r²SCAN DFPT Γ-point phonons with their ground state, 3 runs (6 atoms, 10×10×10 k-mesh): 2.1 to 6.7 min each on 16 vCPUs, summing to 12 min.", "Together these used 3.3 vCPU-hours."]}}